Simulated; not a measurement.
{"formula": "BiMnO3", "space_group": "C2/c", "property": "relaxed structure and ground state", "method": {"name": "vdW-DF2", "program": "VASP 6.6.1", "in_general": "The crystal is relaxed with density functional theory in VASP, a plane-wave PAW code, using vdW-DF2, a nonlocal van der Waals functional, with spin. DFT starts from a learned potential's guess (PET-MAD or PET-OMat) where that lies near the starting structure, and from the starting structure too where the guess goes far. A few collinear magnetic orders are tried wherever a moment survives, and the relaxation keeps the starting symmetry unless such an order lowers it. All this is at 0 K, for perfectly ordered crystals, without zero-point energy, spin–orbit coupling or a Hubbard U. VASP gives the energies, forces and stresses, and our own optimiser moves the atoms and the cell, with the stress corrected for the finite cutoff.", "caveats": ["This functional's exchange is a GGA's, which makes a magnetic insulator's gap far too narrow, or closes it. In our test rev-vdW-DF2 gave NiCl₂ 1.0 eV, where HSE06 gave 4.2.", "The ground state's runs didn't search the filling of the open d or f shell, so a state of lower energy, perhaps with a gap, may have been missed."]}, "notes": ["This functional's exchange is a GGA's, which makes a magnetic insulator's gap far too narrow, or closes it. In our test rev-vdW-DF2 gave NiCl₂ 1.0 eV, where HSE06 gave 4.2."], "values": {"volume_Å3_per_atom": 13.38, "density_g_per_cm3": 7.74, "formation_energy_eV_per_atom": -1.654, "band_gap_eV": 0.0, "magnetic_order": "ferromagnetic", "net_spin_moment_μB_per_formula_unit": 4.0, "largest_atomic_spin_moment_μB": 3.29}, "structure": {"cell": {"a": 9.846, "b": 5.748, "c": 10.1, "beta": 110.54}, "sites": [["Bi", "8f", 0.1357, 0.216, 0.6267], ["Mn", "4c", 0.25, 0.25, 0], ["Mn", "4e", 0, 0.2219, 0.25], ["O", "8f", 0.0956, 0.1819, 0.08], ["O", "8f", 0.146, 0.4415, 0.3676], ["O", "8f", 0.148, 0.0409, 0.8371]], "relaxed_in": "vdW-DF2", "starting_structure": "a calculated one from the Materials Project", "before_relaxation": {"space_group": "C2/c", "cell": {"a": 9.709, "b": 5.7, "c": 10, "beta": 110.85}, "sites": [["Bi", "8f", 0.137, 0.2177, 0.6236], ["Mn", "4c", 0.25, 0.25, 0], ["Mn", "4e", 0, 0.213, 0.25], ["O", "8f", 0.096, 0.1747, 0.079], ["O", "8f", 0.1464, 0.4334, 0.3716], ["O", "8f", 0.1494, 0.0433, 0.8344]]}}, "notes_on_the_results": {"notes": ["Relaxed BiMnO₃: space group C2/c, 20 atoms in the primitive cell, 13.38 Å³ per atom, 7.74 g/cm³", "Neighbours: Bi has 6 O at 2.31 to 2.95 Å [2 more O at 3.10 to 3.11 Å]. Mn1 has 6 O (2 at 1.99, 2 at 2.00 and 2 at 2.24 Å) [MnO₆ octahedron, uneven bonds, angles 82 to 98°]. Mn2 has 6 O (2 at 1.97, 2 at 2.07 and 2 at 2.24 Å) [MnO₆ octahedron, uneven bonds, angles 80 to 100°]. O1 has 2 Mn at 1.99 and 2.24 Å and 2 Bi at 2.34 and 2.50 Å. O2 has 2 Mn at 1.97 and 2.24 Å and 2 Bi at 2.31 and 2.95 Å. O3 has 2 Mn at 2.00 and 2.07 Å (150° apart) and 2 Bi at 2.32 and 2.76 Å. The shortest Bi–Mn distance is 3.29 Å, Bi–Bi 3.88 Å and Mn–Mn 3.93 Å.", "Formation energy: −1.654 eV per atom, from rhombohedral Bi (space group R-3m), antiferromagnetic γ-Mn (space group I4/mmm, not its usual form) and O₂ molecules.", "Magnetism: undecided, since the lowest states are too close to rank with confidence. One has opposed spins and no net moment, and the results here are for another, which is ferromagnetic, with a net moment of 4.00 μB per formula unit (μ₀M = 0.697 T). The pairs that O bridges at over 140° are Mn–O–Mn at 3.93 to 4.16 Å (150 to 162°). The moments within atomic spheres, whose radii are about 0.4 of each atom's shortest bond and so grow with it, are Mn1 3.26, Mn2 3.29, O1 0.06, O2 0.07, O3 0.04 μB.", "This is the lowest state found from 11 collinear starts. On the structure relaxed from parallel spins, rougher runs with fewer k-points give the states these energies in meV per Mn, by the share of pairs that are opposed: parallel, 0; 1/4 of Mn1–Mn2 at 3.93 Å, none at 4.10 Å, 1/4 at 4.16 Å and 1/4 of Mn2–Mn2 at 5.66 Å, +10.7; half of Mn1–Mn2 at 3.93 Å, half at 4.10 Å, half at 4.16 Å and all of Mn2–Mn2 at 5.66 Å, +21; all of Mn1–Mn2 at 3.93 Å, all at 4.10 Å, all at 4.16 Å and none of Mn2–Mn2 at 5.66 Å, +87. With each relaxed and with the full k-points, the best other state of short period (half of Mn1–Mn2 at 3.93 Å, none at 4.10 Å, half at 4.16 Å and half of Mn2–Mn2 at 5.66 Å) lies 1.2 meV per Mn higher. An order that turns over less often, as with two layers up and two down, or unevenly, as with one spin in four, lies closer to parallel spins, at +0.6 meV per Mn with the full k-points, but isn't counted as the best other state. The gap depends on the order: in vdW-DF2 and on the same k-points, the other state, with opposed spins and no net moment, has a gap of 0.69 eV. The list leaves out further states, from +23 up.", "Band gap (vdW-DF2): none, as the valence and conduction bands overlap, by at least 0.17 eV. The density of states at the Fermi level, averaged over about 0.1 eV, is 0.10 per eV per atom. Its spin polarisation is 100%, in favour of the majority spin. It is a half-metal: the minority spin has a gap of 2.38 eV, with the Fermi level 1.83 eV above the gap's lower edge."]}, "run_times": {"this_calculation": ["VASP, vdW-DF2 single point, 17 runs (spin-polarised): from 1.7 min (20 atoms, 24 k-points, light settings) to 52 min (40 atoms, 96 k-points) on 32 vCPUs, summing to 4.8 h.", "The learned potential PET-OMat, finite-difference Hessian to precondition DFT's relaxation, 5 runs: from 10 s (20 atoms) to 15 s (40 atoms) on 4 vCPUs (Intel Xeon), summing to 65 s.", "VASP, vdW-DF2 relaxation, 5 runs (spin-polarised): from 20 min (20 atoms, 75 k-points, 6 steps) to 80 min (40 atoms, 16 k-points, 7 steps) on 32 vCPUs, summing to 4.4 h.", "VASP, vdW-DF2 single point with band energies (20 atoms, 192 k-points, bands at 288 k-points, spin-polarised): 37 min on 32 vCPUs (AMD EPYC).", "Together these used 316 vCPU-hours."]}}